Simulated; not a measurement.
{"molecule": "SiMe3(CF3)", "what": "The cross section and rate for the ionisation of trimethyl(trifluoromethyl)silane by electrons, with its polarisability, in the gas", "formula": "C4H9F3Si", "ligands": {"Me": "methyl", "CF3": "trifluoromethyl"}, "about": "Each species is calculated as one molecule in vacuum, in its lowest form found. Molecules are chosen to fill series, and some have never been made.", "series": ["The ions of MMe3(CF3), in the gas", "The ions of Si(CF3)X3, in the gas", "The ions of SiMe3X, in the gas", "The ions of SiMeₙ(CF3), in the gas", "The ions of SiMe₄₋ₙ(CF3)ₙ, in the gas"], "method": {"structure": "The lowest form found of the neutral, a singlet, from starts that the learned potential OrbMol-v2 proposed. It was relaxed in ωB97X-D3(BJ), in PySCF.", "cross_section": "The binary-encounter-Bethe (BEB) model of Kim and Rudd (Phys. Rev. A 50, 3954), a formula with no fitted constant, on the binding and kinetic energies of Hartree–Fock orbitals from PySCF 2.15.1. Those are in def2-TZVP. The level with the largest share (97%) of the orbital that ωB97X-D3(BJ)'s ion lacks is moved to ωB97M-V's vertical ionisation energy, as is any that lies above that, and the others keep Hartree–Fock's energies, which are often too deep. The rates depend strongly on those levels, so they're rougher than the peak. It's the total over all the ions that a collision gives, but leaves out excitation followed by autoionisation. Orbitals of like energies are listed together. Atoms beyond Ne have that basis uncontracted, and SBKJC core potentials, after Huo and Kim (Chem. Phys. Lett. 319, 576). Ionisation from those cores is left out.", "on_G₀W₀'s_levels": "The same sum, on ωB97X-D3(BJ)'s orbitals in that basis, with their binding energies from PySCF's G₀W₀ (density-fitted, by analytic continuation), and with no level moved. Each estimates a band of the photoelectron spectrum, without spin–orbit coupling, though beyond about 20 eV a real band often breaks up into satellites. Levels that DFT puts deeper than 40 eV only keep DFT's energies, and are marked so. A level's make-up is Löwdin's, in the free atoms' orbitals.", "dipole_and_polarisability": "ωB97M-V without its VV10 term, in PySCF, with all electrons in x2c-TZVPPall and diffuse functions. The polarisability is the electronic part alone, from the dipole in small static fields."}, "checks_against_measurements": ["On 13 measured peak cross sections of main-group molecules (etchants, CO2 and halides of Si, Ga, Ge and Sn), BEB on Hartree–Fock's levels is off by a mean of 1.54 Å² (20.6%), and it misses the limits that were set beforehand (20% in values, 50% in their differences, and 85% of those with the right sign). Its mean signed error is -9.8%, and its largest is 3.71 Å². Its differences between related molecules are 38% off, and 10 of the 11 that are clearly not zero have the right sign. On those 13, BEB on G₀W₀'s levels is off by 22.7%, and misses the limits too. On 7 more (alcohols, oxides of nitrogen and C2H2), which are too few to judge, the two are off by 12.5% and 20.6%, or 16.1% and 19.5% with a rough value for SiMe4.", "The rates, and the cross sections away from the peak, aren't checked.", "On 240 measured photoelectron bands up to 20 eV, of 50 small closed-shell molecules with no metal (matched in order), G₀W₀ is off by a mean of 0.24 eV (1.6%) and at most 1.0 eV, which passes the limit of 3% that was set beforehand. On 58 measured first bands of closed shells, many with heavy atoms, G₀W₀ is off by a mean of 0.15 eV (1.3%) and at most 0.5 eV, which passes the limit of 3% that was set beforehand. Radicals' aren't checked.", "On 16 measured polarisabilities (of hydrides, halides, three metallocenes and OsO4), ωB97M-V is off by a mean of 0.31 Å³ (3.6%), which passes the limit of 6% that was set beforehand, as do its trends. It had no case like this one, so this counts as unchecked."], "vertical_ionisation_energy_eV": {"ωB97M-V": 11.13, "PBE0-D3(BJ)": 10.81, "r²SCAN-D4": 10.47, "B2GP-PLYP-D3(BJ)": 11.18, "CCSD(T)": 11.37}, "Hartree–Fock_orbitals_[binding_eV,kinetic_eV,electrons]": [[12.4, 28.6, 4], [12.7, 51.3, 2, "moved to the ionisation energy"], [14.9, 26.9, 2], [15.2, 26.4, 4], [15.7, 25.1, 4], [15.9, 27.7, 2], [17.1, 93.9, 2], [17.4, 35.4, 2], [17.5, 89.8, 4], [18.8, 84.2, 4], [21.5, 75.2, 4], [21.8, 57.8, 2], [25.6, 33.1, 4], [25.7, 71.7, 2], [27.0, 32.3, 2], [43.7, 105.5, 4], [46.2, 91.9, 2], [305.2, 435.9, 6], [311.9, 436.5, 2], [716.1, 1013.4, 6]], "BEB_cross_section_Å²": {"12 eV": 0.0652, "15 eV": 0.744, "20 eV": 3.47, "30 eV": 8.51, "50 eV": 13.4, "70 eV": 14.9, "100 eV": 15.0, "200 eV": 12.6, "500 eV": 7.73, "1000 eV": 4.78}, "its_peak": {"eV": 88, "Å²": 15.1}, "BEB_rate_coefficient_for_Maxwellian_electrons_m³_per_s": {"kT = 2 eV": {"value": 1.2e-16, "with_the_methods'_highest_and_lowest_ionisation_energies": [1.2e-16, 1.4e-16]}, "kT = 3 eV": {"value": 1.4e-15, "with_the_methods'_highest_and_lowest_ionisation_energies": [1.4e-15, 1.5e-15]}, "kT = 5 eV": {"value": 1.2e-14, "with_the_methods'_highest_and_lowest_ionisation_energies": [1.2e-14, 1.3e-14]}, "kT = 10 eV": {"value": 8.1e-14, "with_the_methods'_highest_and_lowest_ionisation_energies": [8.1e-14, 8.3e-14]}}, "on_G₀W₀'s_levels": {"G₀W₀_levels_[binding_eV,kinetic_eV,electrons,make-up]": [[11.6, 29.6, 4, "68% C 2p"], [11.6, 58.1, 2, "34% F 2p, 33% C 2p"], [14.1, 32.9, 2, "54% C 2p, 36% H 1s"], [14.4, 36.6, 4, "50% C 2p, 32% H 1s"], [14.7, 90.5, 2, "92% F 2p"], [14.8, 46.4, 4, "42% C 2p, 31% F 2p"], [14.9, 31.8, 2, "51% C 2p, 30% H 1s"], [15.3, 61.7, 4, "56% F 2p, 26% C 2p"], [15.9, 34.0, 2, "47% C 2p, 20% F 2p"], [16.3, 82.7, 4, "96% F 2p"], [19.3, 50.2, 2, "44% F 2p, 35% C 2p"], [19.4, 76.7, 4, "75% F 2p"], [22.6, 34.0, 4, "52% C 2s, 37% H 1s"], [22.8, 77.2, 2, "50% F 2p, 24% C 2s"], [23.7, 30.2, 2, "45% C 2s, 28% H 1s"], [37.6, 106.0, 4, "83% F 2s"], [40.0, 90.3, 2, "70% F 2s"], [279.3, 435.5, 6, "99% C 1s", "DFT's"], [285.4, 435.9, 2, "100% C 1s", "DFT's"], [674.3, 1012.8, 6, "100% F 1s", "DFT's"]], "BEB_cross_section_Å²": {"12 eV": 0.0915, "15 eV": 1.01, "20 eV": 4.37, "30 eV": 10.0, "50 eV": 15.2, "70 eV": 16.7, "100 eV": 16.9, "200 eV": 14.1, "500 eV": 8.6, "1000 eV": 5.31}, "its_peak": {"eV": 86, "Å²": 17.0}, "BEB_rate_coefficient_for_Maxwellian_electrons_m³_per_s": {"kT = 2 eV": 1.6e-16, "kT = 3 eV": 1.8e-15, "kT = 5 eV": 1.5e-14, "kT = 10 eV": 9.6e-14}, "agreement": "Its first level, at 11.57 eV, is 4% above ωB97M-V's vertical ionisation energy. Its peak is 12% above that on Hartree–Fock's levels, and its rate at kT = 3 eV is 29% above theirs."}, "in_ωB97M-V": {"dipole_moment_D": 3.16, "mean_polarisability_Å³": 11.7}, "atoms_in_ωB97X-D3(BJ)_Å": "Si 0.000 0.000 0.000; C -1.657 -0.849 0.031; H -1.623 -1.736 0.685; H -1.950 -1.181 -0.977; H -2.439 -0.175 0.412; C 0.486 0.682 1.663; H -0.290 1.360 2.052; H 1.430 1.243 1.598; H 0.622 -0.134 2.392; C 1.331 -1.059 -0.757; H 1.509 -1.955 -0.141; H 1.044 -1.392 -1.766; H 2.279 -0.506 -0.835; F -0.555 1.183 -2.431; C -0.197 1.532 -1.165; F -1.148 2.400 -0.724; F 0.954 2.250 -1.277", "run_times": ["ωB97X-D3(BJ) relaxations of a neutral species, with its vibrations, and its single points in four functionals and with spin–orbit coupling, and its ions at that structure, its Hartree–Fock orbitals and its dipole in small fields, in PySCF (17 atoms): 535 s on 8 vCPUs (AMD EPYC).", "ωB97X-D3(BJ) single points of a neutral and its cation, with the neutral's Hartree–Fock orbitals and G0W0 levels, in PySCF (17 atoms): 99 s on 8 vCPUs (AMD EPYC)."]}